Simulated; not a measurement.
{"formula": "CePtIn", "space_group": "P-62m", "property": "Bader charges", "method": {"name": "r²SCAN, with Bader's analysis of the density", "program": "our DFT code", "known_error": "In our tests on over 100 crystals, our DFT code's and VASP's mean charges of an element differed by 0.01 e in the median, and by about 0.3 e at most, in perchlorates, where our DFT code's match a calculation with all the electrons."}, "notes": ["Sites are numbered by element in the order of the structure's list, and are given only where an element's atoms differ by 0.05 e or more.", "A Bader charge is not an oxidation state: in a salt it's usually smaller, and in an alloy it also counts how the atoms share the space.", "Our own script averages the atoms' charges, and gives any maximum of the density on a bond between two like atoms of a non-metal or metalloid to those atoms.", "Electrons between the atoms, as in an electride, count as an atom's unless the density has a maximum there.", "The values leave out spin–orbit coupling.", "The remaining notes are on the crystal's structure and ground state.", "r²SCAN leaves the 4f electron of trivalent Ce at the Fermi level, which can make an insulator a metal. A partly filled 4f shell has several states in r²SCAN, and a calculation can end in one that is up to 0.1 eV per atom above the lowest.", "r²SCAN can give a metal moments that are too large, or that the real one lacks, and can choose the wrong order."], "caution": "The crystal's structure or ground state is in some doubt; see the notes after the results.", "structure": {"cell": {"a": 7.715, "c": 4.045}, "sites": [["Ce", "3f", 0.4131, 0, 0], ["Pt", "1a", 0, 0, 0], ["Pt", "2d", "1/3", "2/3", 0.5], ["In", "3g", 0.7497, 0, 0.5]], "relaxed_in": "r²SCAN", "starting_structure": "a calculated one from the Materials Project"}, "values": {"mean_charges_e": {"Ce": 1.49, "Pt": -1.61, "In": 0.11}, "charges_of_unlike_sites_e": {"Pt1": -1.52, "Pt2": -1.65}, "mean_basin_volumes_Å3": {"Ce": 20.8, "Pt": 27.1, "In": 21.6}}, "ground_state": {"method": "r²SCAN", "program": "our DFT code", "energy_above_hull_meV_per_atom": 0, "magnetic_order": "ferromagnetic", "kind_of_order_is_decided_in_this_method": false}, "notes_on_the_results": {"notes": ["The remaining notes are on the crystal's structure and ground state.", "Learned potentials relaxed some other structures of this formula and put them higher, and DFT didn't calculate them, so one may still be lower.", "The magnetic order is undecided, since the lowest states are too close to rank with confidence."]}, "run_times": {"this_property": ["Our DFT code, r²SCAN single point with Bader charges (9 atoms, 588 k-points, spin-polarised): 5.1 min on 4 vCPUs (AMD EPYC)."]}}